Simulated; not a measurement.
{"formula": "CuFeI2Cl2", "space_group": "P1", "property": "effective masses", "method": {"name": "r²SCAN+U+rVV10 without spin–orbit coupling or phonons, as the bare bands' conductivity masses, averaged over each edge's carriers at 300 K", "program": "The DFT code and BoltzTraP2 26.3.1"}, "notes": ["A carrier's mass is the harmonic mean over directions.", "The distance to the next band is the least at one k-point, among the states within 0.1 eV of the edge.", "Spin–orbit coupling on its heavy atoms can change the masses markedly.", "The moments are held in their order, which a real crystal may have lost at 300 K. Another order, even of nearly the same energy, can halve or double a heavy mass.", "Values are capped at 50 mₑ. A heavier mass is only rough, and the interpolation's noise can make it far too light.", "These masses can depend strongly on the U, and with the same U two codes differed by a quarter in one of our tests. Real carriers in such a crystal may hop as small polarons, which are left out.", "The remaining notes are on the crystal's structure and ground state.", "r²SCAN binds monovalent Cu in halides too weakly against divalent Cu and the metal, by 0.3 to 0.5 eV for each Cu atom in our tests against measurement. So it makes the real CuCl, CuBr and CuI unstable, and halides with less Cu too stable.", "In our tests on five chlorides and bromides, the gap in r²SCAN with a U was up to 1.5 eV too narrow.", "r²SCAN+U+rVV10 can choose the wrong magnetic order, or give one to a crystal that really has none."], "caution": "Some of these results are doubtful; see the notes after them.", "values": {"electron_mass_mₑ": 17, "electron_masses_by_direction_mₑ": {"at 10° from a": 7.5, "at 17° from [111]": 37, "at 15° from [1−11]": "over 50"}, "electron_density_of_states_mass_mₑ": 11, "effective_density_of_conduction_states_at_300_K_per_cm3": 8.9e+20, "distance_to_the_next_conduction_band_of_its_spin_eV": 0.16, "hole_mass_mₑ": 4.4, "hole_masses_by_direction_mₑ": {"at 20° from [101]": 2.7, "at 25° from the normal to the ac plane": 5.0, "at 14° from [11−1]": 8.8}, "hole_density_of_states_mass_mₑ": 4.0, "effective_density_of_valence_states_at_300_K_per_cm3": 2e+20, "distance_to_the_next_valence_band_of_its_spin_eV": 0.03}, "structure": {"cell": {"a": 5.715, "b": 5.692, "c": 6.639, "alpha": 113.15, "beta": 113.16, "gamma": 91.14}, "sites": [["Cu", "1a", 0, 0, 0], ["Fe", "1a", 0.2169, 0.7711, 0.5003], ["I", "1a", 0.375, 0.4012, 0.245], ["I", "1a", 0.6165, 0.1488, 0.7485], ["Cl", "1a", 0.1113, 0.6598, 0.7467], ["Cl", "1a", 0.892, 0.8826, 0.2523]], "relaxed_in": "r²SCAN+U+rVV10 (U = 2.5 eV on Fe)", "starting_structure": "a calculated one from the Open Quantum Materials Database"}, "ground_state": {"method": "r²SCAN+U+rVV10", "program": "dft", "energy_above_hull_meV_per_atom": 138, "magnetic_order": "antiferromagnetic"}, "notes_on_the_results": {"notes": ["Electrons: 7.47 mₑ at 10° from a, 36.6 at 17° from [111] and 58 at 15° from [1−11], with a harmonic mean of 16.8. Their density-of-states mass, with all bands and valleys, is 10.8 mₑ. At the edge's own wavevector, the next band of its spin lies 0.39 eV higher. Among the states within 0.1 eV of the edge, that vertical distance falls to about 0.16 eV.", "The gap of these bands, 0.90 eV, is well under HSE06's, 1.82, but HSE06 can overstate the gaps of such compounds, so either may be the nearer.", "The magnetic cell is twice as large as the crystal's primitive cell. That folds the bands, so the next band can be the same one, brought from another wavevector."], "on_the_method": {"known_error": "We have no test on magnets or on bands as narrow as its electrons' and holes', whose masses depend strongly on the functional and the U, and whose real carriers often hop as small polarons."}}, "run_times": {"this_property": ["r²SCAN+U+rVV10 single point with band energies, 5 runs (12 atoms, 120 k-points, spin-polarised): from 69 s (bands at 76 k-points) to 2.4 min (bands at 320 k-points) on 16 vCPUs (Intel Xeon), summing to 8.1 min.", "BoltzTraP2, band interpolation and Boltzmann transport (12 atoms, 20 bands, 455 irreducible k-points): 13 s on 4 vCPUs (AMD EPYC).", "Together these used 2.2 vCPU-hours."]}}